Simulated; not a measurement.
{"formula": "CsSbBrF3", "space_group": "P-1", "property": "Mössbauer parameters", "of": {"nucleus": "121Sb"}, "method": {"name": "r²SCAN", "program": "dft", "known_error": "In our tests its isomer shifts missed 16 measured ones by 0.5 mm/s on average, and its quadrupole couplings missed 83 measured ones of various elements, three of them Sb's, by 10% in the median."}, "notes": ["The parameters are for atoms at rest. Velocities are for the γ ray of 37.13 keV. The coupling is eQVzz, for the ground level's tabulated quadrupole moment Q of −543 mb (Stone, IAEA, INDC(NDS)-0833, 2021).", "The isomer shift is against InSb, from the density at the nucleus by a straight line that is fitted to the measured shifts of 16 sites. In our tests that line put InSb itself at +0.47 mm/s, and not at zero. How well it ranks similar crystals hasn't been tested.", "Spin–orbit coupling is left out, which can move the gradients at and beside Sb. In our tests it moved some heavy elements' by next to nothing, and Bi's in Bi₂Se₃ by over half.", "The remaining notes are on the crystal's structure and ground state.", "The gap of a halide in r²SCAN is typically 25 to 35% too narrow, by our tests."], "structure": {"cell": {"a": 4.614, "b": 8.044, "c": 9.257, "alpha": 111.65, "beta": 99.09, "gamma": 103.37}, "sites": [["Cs", "2i", 0.0094, 0.1801, 0.3453], ["Sb", "2i", 0.3217, 0.6484, 0.203], ["Br", "2i", 0.4441, 0.268, 0.0631], ["F", "2i", 0.2302, 0.2774, 0.7118], ["F", "2i", 0.3097, 0.6164, 0.4043], ["F", "2i", 0.3895, 0.9197, 0.3184]], "relaxed_in": "r²SCAN", "starting_structure": "a calculated one from the Open Quantum Materials Database"}, "values": {"sites": {"Sb": {"isomer_shift_mm_per_s": -5.58, "quadrupole_coupling_mm_per_s": 13.84, "Vzz_1e21_V_per_m2": -31.6, "asymmetry": 0.19, "Vzz_axis": "at 41° to its shortest bond (to F)"}}}, "ground_state": {"method": "r²SCAN", "program": "dft", "energy_above_hull_meV_per_atom": 0, "magnetic_order": "none"}, "notes_on_the_results": {"notes": ["By Löwdin's projections, Sb's valence shell holds 1.76 s and 1.66 p electrons, of which the p orbital along the axis of Vzz holds 0.69 electrons, and the two across it 0.48 each on average. These counts move charge from anions to cations, so they compare only between sites with like neighbours, and to about 0.03 electron. In our tests such counts followed large changes of a gradient, but not always those of about 10%. In a few test crystals an s electron was worth about −19 mm/s of shift, and a p electron +1."]}, "run_times": {"this_property": ["r²SCAN single point with electric field gradients (12 atoms, 160 k-points): 11 s on 16 vCPUs (Intel Xeon).", "r²SCAN single point (12 atoms, 160 k-points): 24 s on 16 vCPUs (Intel Xeon).", "Together these used 9.3 vCPU-minutes."]}}